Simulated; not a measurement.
{"material": "amorphous SiO₂/largely crystalline HfO₂ with an oxide layer of 75% Tl and 25% Sc", "family": "dipole layers between amorphous silica and largely crystalline hafnia", "design": {"dopant": "Sc", "codopant": "Tl", "share": 75}, "added_cations_1e14_per_cm2": {"Sc": 1.81, "Tl": 5.44}, "method": "Learned potentials made this structure. NEP89 quenched the two films, and PET-MAD relaxed them, and then, with every mass set to 25 u, melted the middle of the stack at 5000 K, held it at 3200 K for 4.5 ps, cooled it to 1400 K in 9 ps and then to 100 K, and relaxed it. r²SCAN at 500 eV (PAW, Γ point, dipole correction) then relaxed it for up to 12 steps, towards 0.12 eV/Å. Atoms tagged 0 stayed where the potentials put them, and those tagged 2 moved as one body. The undoped stacks' and crystalline oxides' values were calculated beforehand in the DFT code, with the same PAW files. A threshold shift is the vacuum step of a blank, which is the same stack with a layer of HfO₂, less this stack's.", "check_against_measurements": "This method missed its check: for six elements, differences between mean shifts were 0.32 V off, where 0.25 was allowed and predicting no change gives 0.44. That supports a large change's direction, and not its size. The other quantities are unchecked. Measured with Sc alone, in other stacks: −0.05 V for a whole film of its oxide, with fixed charge taken out (Adachi et al., ECS Transactions 11(4), 157, 2007). No measured shift was compared for Tl.", "limits": "There is no silicon channel, gate metal or fixed charge, and the layer was put at the interface by hand. The potentials have no explicit long-range electrostatics. PET-MAD's energies favour large dipoles more than r²SCAN's do, so it probably exaggerates differences between layers. The slab's free faces can set its gap. The melt's height is fixed by an assumed volume for each oxide, which the added thickness mostly repeats.", "note": "This is one small glass. Its step scatters from glass to glass by 0.6 to 1.2 V, depending on the layer, so only the mean of many is a prediction. A state's shares are as the DFT code divides it among the atoms, and another division would give other shares.", "zero_of_the_shifts": "The blank only adds HfO₂ to HfO₂, which should shift nothing, yet its vacuum step lies 0.26 ± 0.05 V from that of the stack with no layer, for an unknown cause. So the zero of these shifts is unsure by about that much, and those from the blank were mostly more negative than the measured ones.", "threshold_shift_of_all_cells_V": {"mean": -1.043, "standard_error": 0.072, "cells": 125, "mean_from_the_stack_with_no_layer": -0.776}, "r2SCAN": {"vacuum_step_hafnia_less_silica_eV": -0.488, "slab_gap_eV": 3.172, "highest_filled_state_shares": {"O": 0.94, "Si": 0.0, "Hf": 0.05, "Tl": 0.0, "Sc": 0.0}, "lowest_empty_state_shares": {"O": 0.33, "Si": 0.01, "Hf": 0.02, "Tl": 0.55, "Sc": 0.08}, "threshold_shift_V": -0.807, "largest_force_left_eV_per_angstrom": 0.071, "dopants": {"Sc": {"effective_coordination_number": 4.36, "oxygen_bond_angstrom": 2.046, "share_of_its_oxygens_on_Si": 0.0, "share_of_its_oxygens_on_Hf": 0.88}, "Tl": {"effective_coordination_number": 2.94, "oxygen_bond_angstrom": 2.609, "share_of_its_oxygens_on_Si": 0.57, "share_of_its_oxygens_on_Hf": 0.43}}, "Si_O_Si_bridges": 46, "oxygens_on_one_Si": 4, "O_O_bonds": 0}, "structure_from_the_learned_potentials": {"cell_angstrom": [10.5, 10.5, 29.0], "elements": "O O Si O O O O Si O O O Si O O O Si O Si Si O O O O O O O Si O Si Si O O O Si O O Si O Si O Si O O O O Si O O Si O Si O O O O Si O O Si O O Si Si O O Si Si O Si Si O O O O Hf O O O O O O O O O Hf Hf O Hf Hf O O Hf O Hf O O O Hf O Hf Hf O O O O O O Hf Hf O O O Hf Hf O O Hf O Hf O O Hf O O O Hf O O O O Hf Hf O Hf O O O Hf O O O O Hf Hf O Tl O O Tl O Tl Tl Tl O Tl O Sc Sc", "tags": "10001001100001100100101100100110101011111001100111110011100001001111001122121112221222121112211211212121222122111212121122221221111222112111212111111111111111", "positions_angstrom": [[6.413, 9.174, 9.814], [10.329, 9.98, 5.423], [3.38, 1.358, 6.126], [6.757, 5.049, 8.32], [0.794, 9.421, 9.875], [6.169, 8.656, 5.623], [4.841, 9.188, 7.805], [3.749, 9.002, 11.86], [8.012, 5.413, 15.68], [3.032, 5.545, 5.198], [8.821, 7.913, 5.499], [7.364, 7.682, 6.166], [7.902, 3.769, 6.351], [8.483, 7.704, 10.317], [2.948, 2.094, 10.255], [0.332, 0.782, 6.241], [10.494, 8.426, 7.531], [4.111, 2.108, 9.131], [10.331, 9.633, 8.62], [9.469, 2.91, 8.347], [9.254, 4.651, 10.507], [4.723, 3.605, 8.947], [4.975, 5.883, 10.172], [5.186, 0.918, 9.483], [10.488, 4.592, 6.643], [1.016, 7.548, 5.232], [10.182, 3.664, 9.623], [3.54, 8.05, 5.86], [9.413, 3.357, 6.786], [4.373, 6.0, 11.687], [0.519, 4.992, 17.88], [0.295, 0.471, 7.845], [0.356, 2.578, 10.602], [10.304, 8.426, 5.901], [4.39, 7.527, 12.19], [1.853, 0.997, 5.806], [0.919, 9.618, 11.471], [7.509, 8.583, 12.681], [1.917, 4.606, 12.862], [8.085, 4.503, 12.787], [1.729, 2.087, 11.31], [9.912, 2.078, 5.919], [6.963, 6.157, 5.863], [6.55, 3.835, 10.773], [0.884, 4.634, 9.112], [3.625, 4.202, 5.964], [1.872, 6.428, 7.363], [2.131, 8.732, 12.066], [7.76, 8.574, 9.168], [3.842, 9.272, 10.243], [5.805, 4.621, 9.56], [1.336, 0.634, 11.881], [3.558, 1.579, 7.733], [3.666, 2.724, 5.274], [5.436, 5.222, 12.637], [5.018, 9.794, 9.286], [4.461, 10.111, 12.734], [4.324, 0.111, 5.659], [2.386, 6.914, 5.88], [5.187, 4.408, 6.332], [7.48, 7.823, 7.766], [8.782, 8.083, 11.903], [4.714, 9.126, 6.204], [2.556, 3.998, 7.188], [9.992, 9.195, 12.088], [9.391, 5.137, 12.056], [6.541, 4.039, 12.409], [2.199, 2.991, 12.597], [6.7, 4.818, 6.709], [1.29, 4.928, 7.599], [9.436, 6.694, 12.416], [8.764, 9.835, 8.955], [6.387, 5.68, 23.738], [1.137, 8.434, 21.977], [3.257, 5.288, 16.055], [1.129, 5.706, 21.786], [4.681, 9.242, 18.264], [9.872, 1.952, 20.139], [2.866, 5.373, 11.766], [4.641, 8.436, 21.965], [4.64, 0.461, 21.78], [6.387, 0.43, 23.733], [0.785, 7.601, 19.004], [2.885, 5.681, 23.732], [9.89, 9.554, 22.275], [8.135, 1.717, 23.37], [2.787, 7.154, 16.778], [8.136, 6.966, 23.367], [1.165, 0.724, 19.713], [9.877, 4.807, 20.163], [6.339, 1.696, 19.611], [4.637, 1.719, 23.364], [4.636, 3.184, 21.975], [4.693, 0.564, 19.558], [6.339, 4.518, 20.136], [9.887, 8.119, 23.802], [8.548, 7.243, 18.546], [8.085, 0.812, 19.556], [6.385, 8.121, 23.789], [4.77, 5.758, 19.6], [4.637, 6.971, 23.359], [10.0, 7.868, 16.415], [6.385, 2.871, 23.799], [2.845, 4.474, 20.005], [1.133, 3.182, 21.974], [9.884, 5.677, 23.738], [8.143, 8.431, 21.977], [9.898, 8.855, 18.167], [9.882, 4.301, 22.267], [9.884, 2.869, 23.795], [8.24, 4.594, 18.11], [1.195, 9.952, 17.935], [7.911, 5.732, 19.768], [2.883, 4.302, 22.267], [9.921, 9.869, 20.028], [2.89, 8.12, 23.788], [2.719, 8.488, 18.37], [9.89, 0.428, 23.746], [9.852, 3.251, 18.616], [2.764, 9.73, 20.08], [2.884, 2.87, 23.794], [2.89, 9.553, 22.264], [8.142, 0.455, 21.789], [4.638, 5.706, 21.782], [6.359, 7.107, 20.17], [1.135, 1.717, 23.366], [2.891, 0.429, 23.731], [4.386, 4.593, 17.911], [3.13, 6.954, 19.591], [4.267, 1.507, 17.811], [3.123, 2.981, 18.323], [6.387, 4.302, 22.269], [8.133, 3.178, 21.975], [1.134, 6.968, 23.366], [6.431, 9.76, 20.156], [0.302, 4.62, 12.641], [8.134, 5.705, 21.786], [1.257, 5.795, 19.64], [2.23, 5.224, 14.299], [2.961, 1.731, 19.982], [1.132, 0.459, 21.786], [5.9, 6.597, 17.845], [6.393, 9.554, 22.264], [6.534, 8.423, 18.643], [5.04, 5.178, 15.369], [6.146, 7.827, 14.465], [2.589, 3.437, 16.398], [8.679, 1.88, 17.878], [1.307, 8.224, 14.857], [8.018, 9.754, 18.086], [6.921, 0.435, 11.97], [8.375, 2.964, 14.914], [4.303, 1.613, 14.315], [1.124, 2.252, 18.246], [1.202, 1.546, 15.783], [6.269, 2.77, 13.33], [9.38, 6.043, 16.924], [6.371, 5.015, 16.782]]}, "structure_after_r2SCAN": {"cell_angstrom": [10.5, 10.5, 29.0], "elements": "O O Si O O O O Si O O O Si O O O Si O Si Si O O O O O O O Si O Si Si O O O Si O O Si O Si O Si O O O O Si O O Si O Si O O O O Si O O Si O O Si Si O O Si Si O Si Si O O O O Hf O O O O O O O O O Hf Hf O Hf Hf O O Hf O Hf O O O Hf O Hf Hf O O O O O O Hf Hf O O O Hf Hf O O Hf O Hf O O Hf O O O Hf O O O O Hf Hf O Hf O O O Hf O O O O Hf Hf O Tl O O Tl O Tl Tl Tl O Tl O Sc Sc", "tags": "10001001100001100100101100100110101011111001100111110011100001001111001122121112221222121112211211212121222122111212121122221221111222112111212111111111111111", "positions_angstrom": [[6.414, 9.128, 9.832], [10.329, 9.98, 5.423], [3.38, 1.358, 6.126], [6.757, 5.049, 8.32], [0.794, 9.359, 9.863], [6.169, 8.656, 5.623], [4.841, 9.188, 7.805], [3.728, 8.911, 11.882], [7.696, 4.618, 15.874], [3.032, 5.545, 5.198], [8.821, 7.913, 5.499], [7.364, 7.682, 6.166], [7.902, 3.769, 6.351], [8.462, 7.643, 10.324], [3.002, 2.02, 10.252], [0.332, 0.782, 6.241], [10.494, 8.426, 7.531], [4.15, 2.082, 9.125], [10.331, 9.633, 8.62], [9.469, 2.91, 8.347], [9.284, 4.522, 10.53], [4.723, 3.605, 8.947], [4.966, 5.819, 10.254], [5.213, 0.879, 9.462], [10.488, 4.592, 6.643], [1.016, 7.548, 5.232], [10.233, 3.596, 9.617], [3.54, 8.05, 5.86], [9.413, 3.357, 6.786], [4.409, 5.928, 11.791], [0.126, 4.083, 18.121], [0.295, 0.471, 7.845], [0.428, 2.478, 10.537], [10.304, 8.426, 5.901], [4.392, 7.461, 12.239], [1.853, 0.997, 5.806], [0.912, 9.514, 11.469], [7.59, 8.22, 12.83], [1.947, 4.386, 12.952], [8.133, 4.537, 12.823], [1.77, 1.962, 11.282], [9.912, 2.078, 5.919], [6.963, 6.157, 5.863], [6.591, 3.834, 10.776], [0.9, 4.611, 9.112], [3.625, 4.202, 5.964], [1.872, 6.428, 7.363], [2.11, 8.623, 12.076], [7.766, 8.545, 9.185], [3.854, 9.205, 10.261], [5.815, 4.607, 9.576], [1.346, 0.525, 11.85], [3.558, 1.579, 7.733], [3.666, 2.724, 5.274], [5.522, 5.177, 12.726], [5.02, 9.754, 9.306], [4.412, 10.059, 12.726], [4.324, 0.111, 5.659], [2.386, 6.914, 5.88], [5.187, 4.408, 6.332], [7.48, 7.823, 7.766], [8.838, 7.944, 11.91], [4.714, 9.126, 6.204], [2.556, 3.998, 7.188], [9.957, 9.148, 12.064], [9.48, 5.037, 12.053], [6.617, 3.992, 12.414], [2.249, 2.813, 12.591], [6.7, 4.818, 6.709], [1.29, 4.928, 7.599], [9.669, 6.605, 12.293], [8.766, 9.81, 8.976], [5.968, 4.742, 23.958], [0.718, 7.496, 22.198], [3.006, 4.477, 16.303], [0.71, 4.769, 22.007], [4.268, 8.336, 18.504], [9.479, 1.029, 20.35], [2.931, 5.259, 11.977], [4.222, 7.498, 22.186], [4.22, -0.477, 22.001], [5.968, -0.508, 23.954], [0.379, 6.674, 19.22], [2.465, 4.744, 23.952], [9.47, 8.616, 22.496], [7.716, 0.779, 23.591], [2.452, 6.325, 16.995], [7.717, 6.028, 23.588], [0.759, -0.184, 19.934], [9.457, 3.861, 20.379], [5.916, 0.767, 19.87], [4.218, 0.781, 23.585], [4.216, 2.247, 22.196], [4.271, -0.341, 19.779], [5.937, 3.602, 20.344], [9.468, 7.181, 24.023], [8.178, 6.333, 18.785], [7.664, -0.12, 19.787], [5.966, 7.184, 24.01], [4.377, 4.85, 19.836], [4.218, 6.033, 23.58], [9.662, 6.981, 16.626], [5.966, 1.933, 24.02], [2.429, 3.545, 20.216], [0.714, 2.244, 22.195], [9.465, 4.739, 23.958], [7.724, 7.493, 22.198], [9.5, 7.957, 18.394], [9.463, 3.363, 22.488], [9.464, 1.931, 24.016], [7.851, 3.703, 18.3], [0.795, 9.044, 18.169], [7.51, 4.81, 19.989], [2.464, 3.364, 22.488], [9.502, 8.942, 20.248], [2.471, 7.183, 24.009], [2.306, 7.581, 18.623], [9.471, -0.509, 23.967], [9.446, 2.309, 18.819], [2.355, 8.822, 20.314], [2.465, 1.932, 24.015], [2.471, 8.616, 22.484], [7.723, -0.483, 22.01], [4.219, 4.768, 22.003], [5.949, 6.184, 20.379], [0.716, 0.78, 23.587], [2.472, -0.508, 23.952], [4.005, 3.704, 18.139], [2.717, 6.023, 19.812], [3.836, 0.629, 18.026], [2.696, 2.106, 18.524], [5.968, 3.364, 22.49], [7.714, 2.24, 22.196], [0.715, 6.03, 23.587], [6.027, 8.832, 20.376], [0.347, 4.443, 12.653], [7.715, 4.767, 22.006], [0.852, 4.875, 19.883], [2.143, 4.776, 14.48], [2.534, 0.837, 20.184], [0.713, -0.479, 22.006], [5.539, 5.679, 18.046], [5.974, 8.616, 22.485], [6.122, 7.517, 18.86], [4.762, 4.161, 15.57], [6.581, 7.058, 14.692], [2.176, 2.69, 16.58], [8.232, 0.967, 18.128], [1.036, 7.398, 15.068], [7.607, 8.83, 18.297], [6.829, 0.117, 12.212], [8.402, 2.586, 14.71], [4.277, 1.524, 14.38], [0.715, 1.331, 18.404], [1.023, 0.647, 15.938], [6.384, 2.669, 13.257], [9.062, 5.169, 17.196], [6.081, 4.103, 17.005]]}, "run_times": ["melt and quench of 2 cells with the learned potential PET-MAD, 64 runs (158 atoms): 2,250 to 5,019 s each on 4 vCPUs (AMD EPYC, Intel Xeon).", "r²SCAN relaxation, 125 runs (158 atoms): 89 to 966 s each on 16 vCPUs (AMD EPYC, Intel Xeon).", "HSE06 single point, 4 runs (158 atoms): 521 to 695 s each on 16 vCPUs (AMD EPYC, Intel Xeon)."]}